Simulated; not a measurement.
{"formula": "TlMnZrF7", "space_group": "Cmcm", "property": "electronic permittivity and Born charges", "method": {"name": "HSE06 perturbation theory, with the ions held, on the structure from r²SCAN+U (U = 1.7 eV on Mn), in its magnetic order and averaged over that order's domains", "program": "dft", "known_error": "In our tests of HSE06 on 15 magnetic insulators, beside four in which it gave no value or didn't finish, the electronic permittivity was typically 6% from the measured one, and no crystal's mean error was much over 10%, except in two compounds of Eu, whose values were 20 and 51% too high."}, "notes": ["The indices and the reflectance, at normal incidence, hold well below the gap and above the vibrations, and the polarisability is by Clausius and Mossotti's relation. A single permittivity is a mean over directions, and the single index and the reflectance follow from the mean electronic permittivity. The principal indices are listed lowest first, and the birefringence is their spread.", "Tensors have x along a and y in the plane of a and b, and a Born tensor is that of the atom at its site's listed position, with a row for each direction of the field. An element's sites are numbered in the structure's order.", "The structure's stability wasn't tested in HSE06.", "The values leave out spin–orbit coupling.", "The remaining notes are on the crystal's structure and ground state.", "A measured crystal that otherwise matches it is reported with a distortion to a lower symmetry, which the calculated one lacks.", "In our tests on five chlorides and bromides, the gap in r²SCAN with a U was up to 1.5 eV too narrow. We have tested no fluoride, whose gap may be several eV too narrow.", "With spin–orbit coupling a gap in r²SCAN+U is usually too narrow, so it needn't be nearer the real one than the gap without.", "r²SCAN+U can choose the wrong magnetic order, or give one to a crystal that really has none."], "caution": "The crystal's structure or ground state is in some doubt; see the notes after the results.", "structure": {"cell": {"a": 6.679, "b": 10.962, "c": 8.299}, "sites": [["Tl", "4a", 0, 0, 0], ["Mn", "4c", 0, 0.3084, 0.25], ["Zr", "4c", 0, 0.6908, 0.25], ["F", "4c", 0, 0.5046, 0.25], ["F", "8f", 0, 0.2999, 0.506], ["F", "8g", 0.1828, 0.848, 0.25], ["F", "8g", 0.198, 0.1416, 0.25]], "relaxed_in": "r²SCAN+U (U = 1.7 eV on Mn)", "starting_structure": "a measured one from the Crystallography Open Database"}, "values": {"electronic_permittivity": 2.52, "refractive_index": 1.59, "principal_refractive_indices": [1.577, 1.587, 1.596], "birefringence": 0.019, "reflectance_below_the_gap": 0.051, "electronic_polarisability_Å3_per_formula_unit": 12.2, "electronic_permittivity_tensor": [[2.49, 0, 0], [0, 2.55, 0], [0, 0, 2.52]], "born_charges_e": [{"site": "Tl", "mean": 1.64, "tensor": [[1.2, 0, 0], [0, 1.67, -0.02], [0, -0.03, 2.06]]}, {"site": "Mn", "mean": 2.6, "tensor": [[2.76, 0, 0], [0, 2.51, 0], [0, 0, 2.52]]}, {"site": "Zr", "mean": 4.77, "tensor": [[4.91, 0, 0], [0, 4.86, 0], [0, 0, 4.54]]}, {"site": "F1", "mean": -1.25, "tensor": [[-0.77, 0, 0], [0, -2.32, 0], [0, 0, -0.66]]}, {"site": "F2", "mean": -1.28, "tensor": [[-0.72, 0, 0], [0, -0.81, -0.04], [0, -0.05, -2.32]]}, {"site": "F3", "mean": -1.28, "tensor": [[-1.41, -0.16, 0], [-0.26, -1.47, 0], [0, 0, -0.95]]}, {"site": "F4", "mean": -1.32, "tensor": [[-1.92, -0.29, 0], [-0.26, -1.07, 0], [0, 0, -0.96]]}]}, "ground_state": {"method": "r²SCAN+U", "program": "dft", "energy_above_hull_meV_per_atom": 0, "magnetic_order": "antiferromagnetic", "kind_of_order_is_decided_in_this_method": false}, "notes_on_the_results": {"notes": ["The remaining notes are on the crystal's structure and ground state.", "The crystal's relaxation began in space group P2_1/m with 20 atoms in the primitive cell, and ended within 0.03 Å of the higher symmetry of space group Cmcm.", "The magnetic order is undecided, since the lowest states are too close to rank with confidence.", "The gap depends on the order: in r²SCAN+U and on the same k-points, another state, with a net moment of 5.0 μB per formula unit, has a gap that is 0.20 eV narrower.", "The ground state's band edges weren't searched for again with spin–orbit coupling, so its gap with that may be too wide."]}, "run_times": {"this_property": ["HSE06 single point (40 atoms, 6 k-points, spin-polarised): 47 s on 16 vCPUs (AMD EPYC).", "HSE06 DFPT permittivity and Born charges with their ground state (40 atoms, 6 k-points, further k-points of its own for the field's response, spin-polarised): 12 min on 32 vCPUs (AMD EPYC).", "Together these used 6.8 vCPU-hours."]}}